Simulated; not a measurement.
{"formula": "WMo2Se6", "space_group": "P3m1", "property": "electronic permittivity and Born charges", "method": {"name": "HSE06 perturbation theory, with the ions held, on the structure from r²SCAN+rVV10", "program": "dft", "known_error": "In our tests of HSE06 on 19 crystals without moments, the electronic permittivity was typically 2% from the measured one, and at worst 35% too low."}, "notes": ["The indices and the reflectance, at normal incidence, hold well below the gap and above the vibrations, and the polarisability is by Clausius and Mossotti's relation. A single permittivity is a mean over directions, and the single index and the reflectance follow from the mean electronic permittivity. The principal indices are listed lowest first, and the birefringence is their spread.", "Tensors have x along a and y in the plane of a and b, and a Born tensor is that of the atom at its site's listed position, with a row for each direction of the field. An element's sites are numbered in the structure's order.", "The structure's stability wasn't tested in HSE06.", "The values leave out spin–orbit coupling."], "caution": "Some of these results are doubtful; see the notes after them.", "structure": {"cell": {"a": 3.303, "c": 20.275}, "sites": [["W", "1a", 0, 0, 0], ["Mo", "1a", 0, 0, 0.3535], ["Mo", "1b", "1/3", "2/3", 0.6765], ["Se", "1a", 0, 0, 0.5947], ["Se", "1a", 0, 0, 0.7583], ["Se", "1b", "1/3", "2/3", 0.0821], ["Se", "1b", "1/3", "2/3", 0.2718], ["Se", "1b", "1/3", "2/3", 0.4353], ["Se", "1b", "1/3", "2/3", 0.9179]], "relaxed_in": "r²SCAN+rVV10", "starting_structure": "a calculated one from the Alexandria database"}, "values": {"electronic_permittivity": 11.6, "refractive_index": 3.4, "principal_refractive_indices": [2.342, 3.819, 3.819], "birefringence": 1.477, "reflectance_below_the_gap": 0.297, "electronic_polarisability_Å3_per_formula_unit": 35.6, "electronic_permittivity_tensor": [[14.6, 0, 0], [0, 14.6, 0], [0, 0, 5.49]], "born_charges_e": [{"site": "W", "mean": -0.98, "tensor": [[-1.2, 0, 0], [0, -1.2, 0], [0, 0, -0.52]]}, {"site": "Mo1", "mean": -1.4, "tensor": [[-1.79, 0, 0], [0, -1.79, 0], [0, 0, -0.62]]}, {"site": "Mo2", "mean": -1.41, "tensor": [[-1.8, 0, 0], [0, -1.8, 0], [0, 0, -0.65]]}, {"site": "Se1", "mean": 0.71, "tensor": [[0.9, 0, 0], [0, 0.9, 0], [0, 0, 0.33]]}, {"site": "Se2", "mean": 0.71, "tensor": [[0.9, 0, 0], [0, 0.9, 0], [0, 0, 0.34]]}, {"site": "Se3", "mean": 0.48, "tensor": [[0.6, 0, 0], [0, 0.6, 0], [0, 0, 0.25]]}, {"site": "Se4", "mean": 0.7, "tensor": [[0.89, 0, 0], [0, 0.89, 0], [0, 0, 0.31]]}, {"site": "Se5", "mean": 0.7, "tensor": [[0.9, 0, 0], [0, 0.9, 0], [0, 0, 0.32]]}, {"site": "Se6", "mean": 0.49, "tensor": [[0.61, 0, 0], [0, 0.61, 0], [0, 0, 0.25]]}]}, "ground_state": {"method": "r²SCAN+rVV10", "program": "dft", "energy_above_hull_meV_per_atom": 9, "magnetic_order": "none"}, "notes_on_the_results": {"notes": ["Where the gap without exact exchange is narrow or closed, as it is here, HSE06's electronic permittivity can be far off.", "The remaining notes are on the crystal's structure and ground state.", "In a separate calculation of its elastic constants at 0 K, a strain lowered the structure's energy, so it came out mechanically unstable. These values are for it undistorted.", "At its size, the gap in r²SCAN+rVV10 is typically 20 to 40% too narrow, by our tests, and can be under half the real one."]}, "run_times": {"this_property": ["HSE06 single point (9 atoms, 98 k-points): 33 s on 16 vCPUs (AMD EPYC).", "HSE06 DFPT permittivity and Born charges with their ground state (9 atoms, 98 k-points, further k-points of its own for the field's response): 2.4 min on 32 vCPUs (AMD EPYC).", "Together these used 85 vCPU-minutes."]}}